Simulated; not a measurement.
{"formula": "Zr2ON2", "space_group": "P1", "property": "refractive index and optical absorption", "method": {"name": "r²SCAN by independent particles, moved to HSE06's gap, without excitons, local fields, phonons or spin–orbit coupling", "program": "dft", "known_error": "In our tests on 54 crystals with direct gaps over 1.2 eV, it missed the refractive index measured below the gap by 3% on average, while Abbe numbers were about a quarter too high, and absorption near the edge was often only half the measured."}, "notes": ["The onsets share the error of HSE06's gap. In our tests on 150 semiconductors to which it gave 1 to 4 eV, HSE06 missed the measured gap by 0.3 eV on average, and was up to about 1 eV too narrow in ionic ones.", "The remaining notes are on the crystal's structure and ground state.", "The gap in r²SCAN is typically 20 to 30% too narrow, by our tests."], "values": {"refractive_index_at_long_wavelengths": 2.56, "electronic_permittivity": 6.56, "refractive_index_at_589_nm": 2.69, "refractive_index_at_589_nm_by_polarisation": {"at 37° from c": 2.68, "at 45° from a": 2.68, "at 37° from b": 2.7}, "birefringence_at_long_wavelengths": 0.019, "birefringence_at_589_nm": 0.021, "abbe_number": 16, "onset_of_direct_absorption_at_1_per_μm_eV": 3.34, "onset_above_band_gap_eV": 0.54, "onset_of_direct_absorption_at_10_per_μm_eV": 3.91, "direct_absorption_at_589_nm_per_μm": 0, "efficiency_of_an_ideal_solar_cell_0.5_μm_thick_by_direct_absorption_percent": 2.7}, "structure": {"cell": {"a": 8.774, "b": 8.786, "c": 8.789, "alpha": 109.6, "beta": 109.26, "gamma": 109.44}, "sites": [["Zr", "1a", 0, 0, 0], ["Zr", "1a", 0.0034, 0.5023, 0.5086], ["Zr", "1a", 0.0374, 0.2762, 0.8171], ["Zr", "1a", 0.2107, 0.24, 0.5273], ["Zr", "1a", 0.24, 0.5199, 0.2684], ["Zr", "1a", 0.2491, 0.0203, 0.7968], ["Zr", "1a", 0.2895, 0.8143, 0.0406], ["Zr", "1a", 0.4708, 0.7875, 0.7543], ["Zr", "1a", 0.5005, 0.0689, 0.571], ["Zr", "1a", 0.5059, 0.5633, 0.0815], ["Zr", "1a", 0.5321, 0.2773, 0.3246], ["Zr", "1a", 0.719, 0.7393, 0.5372], ["Zr", "1a", 0.7426, 0.5329, 0.7813], ["Zr", "1a", 0.761, 0.031, 0.2987], ["Zr", "1a", 0.7841, 0.3137, 0.0376], ["Zr", "1a", 0.9555, 0.7693, 0.2472], ["O", "1a", 0.0234, 0.7522, 0.0228], ["O", "1a", 0.2209, 0.9876, 0.5156], ["O", "1a", 0.2674, 0.4945, 0.5251], ["O", "1a", 0.2957, 0.2985, 0.8167], ["O", "1a", 0.4847, 0.7979, 0.515], ["O", "1a", 0.526, 0.7949, 0.0152], ["O", "1a", 0.7369, 0.2526, 0.2378], ["O", "1a", 0.7844, 0.2876, 0.7727], ["N", "1a", 0.0084, 0.2571, 0.0565], ["N", "1a", 0.0272, 0.5784, 0.3054], ["N", "1a", 0.2119, 0.7554, 0.7563], ["N", "1a", 0.2399, 0.5606, 0.0448], ["N", "1a", 0.2827, 0.0712, 0.0581], ["N", "1a", 0.4766, 0.4832, 0.2741], ["N", "1a", 0.4798, 0.3012, 0.552], ["N", "1a", 0.5143, 0.0141, 0.3233], ["N", "1a", 0.5252, 0.061, 0.8295], ["N", "1a", 0.7062, 0.5154, 0.0116], ["N", "1a", 0.7158, 0.766, 0.7989], ["N", "1a", 0.7595, 0.8004, 0.3275], ["N", "1a", 0.7959, 0.5384, 0.5584], ["N", "1a", 0.9796, 0.2701, 0.5583], ["N", "1a", 0.9809, 0.9956, 0.7375], ["N", "1a", 0.9947, 0.0402, 0.2563]], "relaxed_in": "r²SCAN", "starting_structure": "a calculated one from the Materials Project"}, "ground_state": {"method": "r²SCAN", "program": "dft", "energy_above_hull_meV_per_atom": 0, "magnetic_order": "none"}, "notes_on_the_results": {"notes": ["Every transition is moved up by 0.71 eV, which makes the least direct gap 2.91 eV, as in HSE06. The band gap in HSE06 is 2.80 eV, and without phonons nothing is absorbed between the two.", "The transition across r²SCAN's least direct gap, at Γ, is weak: its Kane energy 2|p|²/m is 0.05 eV, as a mean over polarisations. The first transition at that point whose mean Kane energy is 1 eV or more lies 1.40 eV higher.", "Direct absorption that is under 1 per μm, but can still matter in a thick piece, begins at the least direct gap of 2.91 eV.", "Some polarisation reaches 1 per μm at 3.09 eV, and at 3.44 eV all of them do, a spread of 0.35 eV. The first polarisation lies at 62° from a and the last at 16° from a, 77° apart.", "Up to 10 eV, the mean ε₂, smoothed by 0.1 eV, has peaks of 8.2 at 5.0 eV and 8.1 at 6.5 eV.", "Sunlight (AM1.5G) offers 3.1 mA/cm² above the band gap of 2.80 eV, of which a film 500 nm thick on a mirror, with no reflection at its front, absorbs 1.2 by direct transitions. With only the radiative loss of a perfect absorber with that gap, a film's efficiency would be 2.7%."]}, "run_times": {"this_property": ["HSE06 single point with band energies (40 atoms, 3×3×3 k-mesh, bands at 8 k-points): 2.0 min on 32 vCPUs (Intel Xeon).", "r²SCAN single point with independent-particle optics (40 atoms, 48 k-points, 354 bands, k·p interpolation between the k-points): 2.6 min on 16 vCPUs (Intel Xeon).", "r²SCAN single point with independent-particle optics (40 atoms, 48 k-points, 1 k-point for the optics, 136 empty bands): 42 s on 16 vCPUs (AMD EPYC).", "Together these used 1.9 vCPU-hours."]}}